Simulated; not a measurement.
{"step": "CH3C(CH3)CH3* → CH3C(CH2)CH3* + H*", "face": "CsCl-type RuSi(110)", "about": "Part of a network of reactions for the thermal atomic layer deposition of RuSi on itself. The slab was cut from the crystal at rev-vdW-DF2's lattice (a = 2.931 Å), and is 6.3 Å thick, with its lowest 50% of atoms held and Ru and Si outermost. In rev-vdW-DF2 it had the lowest surface energy of 8 endings of 5 low-index faces that aren't polar, each in its smallest cell, at chemical potentials midway between those of the film's equilibria with its two neighbouring solids. In rev-vdW-DF2's tests of this slab with Cl, CO and an adatom, a finer k-mesh than the energies' moved an energy of adsorption by up to 0.03 eV (1.5%), a wider cell (where the site was the same) by 0.02 eV (1.1%), and more held layers by 0.04 eV (2.2%), where the percentages are of those energies' mean size. The film is taken to be this form of the crystal, though it may grow in another, or be amorphous.", "method": "Plane-wave PAW DFT in our DFT code. rev-vdW-DF2 made the structures and vibrations, from starts that learned potentials proposed, and r²SCAN+rVV10, optB88-vdW and RPBE are single points on those structures. optB88-vdW is close kin to rev-vdW-DF2, so their agreement shows little, and RPBE has no dispersion, so it binds large fragments too weakly. A star marks what is adsorbed. Each fragment is alone in its cell on a clean face, where a film that grows is crowded and rough. Energies are electronic, with no zero-point energy unless they say so. The slab is Ru32Si32, with its lowest 32 atoms held, in a cell of 0.97 nm² by 22.5 Å, with a dipole correction. Its k-mesh is 2×2 shifted for structures and 3×3 for energies, which are extrapolated from a Gaussian smearing of 0.2 eV. Each energy had a search for lower electronic states. rev-vdW-DF2's also tested for a magnet, and the other methods have spin only where it found one. Wavenumbers are with the slab held still, so by the reduced mass the stretch of a bond to one of its atoms is too low, by up to about half where that atom is much the lighter. Reactants and products are each at their lowest found, and apart, from runs that aren't among those timed here. Atoms count as bonded within 1.22 times the sum of their covalent radii plus 0.1 Å, and hollows of different stacking aren't told apart.", "search": "The learned potential PET-MAD began 18 scans and 40 guesses with the bonds half made, and refined the lowest, which it also tried at 24 other places. Another learned potential climbed from 32 copies of the lowest tops. DFT tried 4 of the lowest paths, and a lower one may exist. Moves between sites and conformers are taken to be faster than the step. One calculator jumped between all these structures, which is the likely cause of any warning on its trajectory's energy.", "known_errors": ["Against 15 barriers of small molecules on Ru, Rh, Ir and NiAl, derived from measurements (three are those of functionals that match molecular beams, one of them RPBE), the mean absolute error was 0.41 eV (46% of the mean size) in rev-vdW-DF2, 0.50 (55%) in r²SCAN+rVV10, 0.35 (39%) in optB88-vdW and 0.16 (18%) in RPBE. On average rev-vdW-DF2 put the 7 from the gas 0.56 eV (77%) too low, the 5 splittings on the surface 0.29 eV (31%) too low and the 3 recombinations 0.28 eV (22%) too high. In rev-vdW-DF2, 29 differences between them of over 0.2 eV (0.87 on average) were 58% off, and 86% had the right sign. So rev-vdW-DF2 missed our pass mark (0.2 eV and 25%, with differences under 50% off and 85% right in sign). RPBE met it. Trends between faces are barely tested. No measured case had a halogen, a precursor or a large ligand, or was on Mo or a silicide.", "A random 162 steps were searched again on PET-MAD alone, about three times as hard and from another seed. In rev-vdW-DF2 its top was over 0.1 eV lower (about 14% of a typical barrier) in 24, and that much higher in 11. Only 10 of the lower ones were converged saddles that lead to the products, and those were at most 0.5 eV lower.", "As a test of the program alone, VASP made r²SCAN+rVV10 single points on the same structures for 1099 steps of smaller fragments without spin. Its barriers differed from our DFT code's by a mean 0.004 eV (0.6% of their mean size), and by at most 0.03."], "outcome": "The top is a saddle that was converged on DFT's forces, with a negative curvature along its mode. DFT relaxations from its two sides gave the structures before and after it. Those could stop at 0.05 eV/Å, so either may be a shelf and no true minimum.", "top_above_the_reactants_eV": {"rev-vdW-DF2": 0.5, "r²SCAN+rVV10": 0.55, "optB88-vdW": 0.66, "RPBE": 0.47, "range": "0.19 eV, 35% of their mean size (0.16 eV without RPBE)"}, "reaction_energy_eV": {"rev-vdW-DF2": -0.07, "r²SCAN+rVV10": -0.11, "optB88-vdW": 0.13, "RPBE": 0.2, "range": "0.31 eV, 243% of their mean size (0.24 eV without RPBE)", "signs": "differ"}, "rates": {"about": "By transition-state theory, at kT/h over the highest in free energy of the top and the two sides, with no tunnelling, diffusion or count of equivalent paths. Where two fragments meet, a constant is per site, and is to be multiplied by both coverages. The adsorbate's atoms vibrate harmonically on a rigid slab, with imaginary modes and those under 50 cm⁻¹ raised to that, which understates the entropy of what is loosely bound.", "°C": [200, 300, 400], "forward": {"rev-vdW-DF2_zero_point_change_to_the_top_eV": -0.22, "rev-vdW-DF2_prefactor_over_the_top_at_300_°C_per_s": "3.7e+13", "log10_rate_constant_per_s": {"rev-vdW-DF2": [10.4, 11.1, 11.5], "r²SCAN+rVV10": [9.9, 10.7, 11.2], "optB88-vdW": [8.8, 9.7, 10.4], "RPBE": [10.8, 11.3, 11.8], "range": [2.0, 1.6, 1.4], "range_without_RPBE": [1.6, 1.4, 1.1]}}, "backward": {"rev-vdW-DF2_zero_point_change_to_the_top_eV": -0.09, "rev-vdW-DF2_prefactor_over_the_top_at_300_°C_per_s": "2.5e+13", "log10_rate_constant_per_s": {"rev-vdW-DF2": [8.2, 9.1, 9.8], "r²SCAN+rVV10": [7.2, 8.3, 9.1], "optB88-vdW": [8.6, 9.5, 10.1], "RPBE": [11.4, 11.8, 12.1], "range": [4.2, 3.5, 3.0], "range_without_RPBE": [1.4, 1.2, 1.0]}}}, "in_rev-vdW-DF2": {"apart": {"CH3C(CH3)CH3*": "C to 1 Si", "CH3C(CH2)CH3*": "C to 1 Ru (×2)", "H*": "H to 1 Ru"}, "along_the_path": {"before": {"eV_against_the_top_on_the_structures_mesh": -0.11, "parting_C6–H9_Å": 1.21, "bonded": "no bond to the slab"}, "top": {"eV_against_the_top_on_the_structures_mesh": 0.0, "parting_C6–H9_Å": 1.6, "bonded": "H to 1 Ru"}, "after": {"eV_against_the_top_on_the_structures_mesh": -0.11, "parting_C6–H9_Å": 2.56, "bonded": "H to 1 Ru"}}, "at_the_top": {"bonds_to_the_slab_Å": {"H9–Ru(s)": [1.75]}, "own_bonds_Å": {"C1–H2": 1.15, "C1–C5": 1.47, "C5–C6": 1.37, "C5–C10": 1.49}, "bader_charge_e": 0.09, "bader_charges_e": {"C1": -0.01, "C5": 0.02, "C6": -0.06, "C10": 0.01}, "work_function_eV": {"clean": 5.14, "with_it": 4.37}, "d_band_centre_of_the_bonded_atoms_when_clean_eV": -1.33, "largest_move_of_a_slab_atom_Å": 0.05, "wavenumbers_cm-1": "342i 47 53 62 100 139 161 268 382 403 418 462 568 739 828 841 922 974 981 1024 1035 1182 1274 1299 1337 1351 1385 1408 1419 1448 1572 2404 2826 2970 2978 3028 3031 3041 3116", "structure_Å": "C1 0.00 0.00 3.23; H2 -0.34 -0.07 2.13; H3 0.90 -0.63 3.29; H4 -0.82 -0.44 3.81; C5 0.24 1.43 3.51; C6 1.46 1.99 3.22; H7 2.35 1.36 3.13; H8 1.64 3.05 3.43; H9 1.31 2.18 1.64; C10 -0.96 2.28 3.71; H11 -0.71 3.32 3.95; H12 -1.56 2.29 2.77; H13 -1.64 1.88 4.48; Ru(s) 1.19 2.31 -0.10"}}, "run_times": ["a search for a fragment's poses with the learned potential PET-MAD (77 atoms): 322 s on 16 vCPUs (AMD EPYC).", "a search for a step's saddles with the learned potential PET-MAD (77 atoms): 841 s on 16 vCPUs (AMD EPYC).", "rev-vdW-DF2 search for a saddle and its ends in our DFT code, with the learned potential PET-MAD choosing the steps, 2 runs (77 atoms): 281 to 473 s each on 16 vCPUs (AMD EPYC).", "rev-vdW-DF2 relaxation of a slab in our DFT code (64 atoms): 22 s on 16 vCPUs (AMD EPYC).", "rev-vdW-DF2 single point on a slab in our DFT code, with a search for lower electronic states, 3 runs (64 to 77 atoms): 13 to 137 s each on 16 vCPUs (AMD EPYC).", "r²SCAN+rVV10 single point on a slab in our DFT code, with a search for lower electronic states, 2 runs (64 to 77 atoms): 57 to 94 s each on 16 vCPUs (AMD EPYC).", "optB88-vdW single point on a slab in our DFT code, with a search for lower electronic states, 2 runs (64 to 77 atoms): 25 to 49 s each on 16 vCPUs (AMD EPYC).", "RPBE single point on a slab in our DFT code, with a search for lower electronic states, 2 runs (64 to 77 atoms): 15 to 30 s each on 16 vCPUs (AMD EPYC).", "searches for saddles and their ends with a learned potential, and not DFT (77 atoms): 25 s on one shared H100.", "rev-vdW-DF2 force constants of an adsorbate by finite differences in our DFT code, 3 runs (77 atoms): 184 to 288 s each on 16 vCPUs (AMD EPYC)."]}